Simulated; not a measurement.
{"formula": "AgCu2PS4", "space_group": "Pmn2_1", "property": "band gap's change with temperature", "method": {"name": "the non-adiabatic theory of Allen, Heine and Cardona, with r²SCAN's electrons and harmonic phonons from displaced atoms in a supercell, and a learned potential's thermal expansion", "program": "VASP 6.6.1, with our DFT code for the Born charges, the electronic permittivity and the expansion's effect on the gap; UPET 0.3.1 for the learned potentials; phonopy 4.13.0 to test the phonons; and our own scripts for the force constants, the longest polar waves, Fröhlich's estimate and the expansion", "known_error": "In our tests on tetrahedral group IV, III–V and II–VI semiconductors, 12 slopes near 300 K were typically 12% off measurement, mostly too gentle, and 15 zero-point shifts 40% off (most against the values in Miglio et al., arXiv:2011.12765), mostly too large in size, but other crystals may err far more: in LiH the method missed nearly all of the gap's measured fall from 0 to 300 K."}, "notes": ["Each shift, and each change of the cell, is from the static crystal, whose atoms are at rest. A band edge's shift is positive upward in energy. The edges' wave vectors are the ground state's, and a real or warm crystal may order its valleys otherwise. Excitons, spin–orbit coupling and the phonons' anharmonicity are left out.", "The thermal expansion is by the quasi-harmonic approximation to first order, in the learned potential PET-OMAD, on a structure that the potential relaxed and DFT didn't. Its strains are put on the cell that is given, and DFT gives their effect on the gap.", "Such potentials' expansions are typically 10 to 20% off measurement, and sometimes far more, and they often err on which axis expands more.", "The phonons were calculated in one supercell, of 64 atoms and with one wave vector for its electrons, and interpolated to a mesh of 10×12×12, with a correction for longer polar waves.", "The interpolation has the atoms' dipoles but not their quadrupoles, which overstates the piezoelectric coupling to sound, and can steepen the gap's fall by a few hundredths of a meV/K.", "Fröhlich's binding, αħω, is what the field of the polar phonons alone would give a carrier at its band edge, and is only for comparison. Its mass is the square of the mean of √m over directions and over the edge's bands, a polar phonon's energy from the edge.", "A band edge's k is in the reciprocal vectors of the cell that is given.", "The gap at 300 K is the ground state's gap plus the shift, so it has that gap's error.", "The remaining notes are on the crystal's structure and ground state.", "r²SCAN puts Cu's and Ag's filled d levels too high, so such a compound's gap is typically 0.6 to 1.1 eV too narrow, and can close."], "structure": {"cell": {"a": 7.633, "b": 6.267, "c": 6.176}, "sites": [["Ag", "2a", 0, 0.1486, 0], ["Cu", "4b", 0.2486, 0.3187, 0.5009], ["P", "2a", 0, 0.8129, 0.5085], ["S", "2a", 0, 0.1343, 0.5937], ["S", "2a", 0, 0.779, 0.174], ["S", "4b", 0.2204, 0.6622, 0.6333]], "relaxed_in": "r²SCAN", "starting_structure": "a calculated one from the Materials Project"}, "values": {"slope_at_300_K_meV_per_K": -0.44, "zero_point_shift_meV": -129, "shift_at_300_K_meV": -200, "change_from_0_to_300_K_meV": -71, "band_gap_at_300_K_in_r²SCAN_eV": 1.32, "by_vibrations_at_a_fixed_lattice": {"slope_at_300_K_meV_per_K": -0.28, "zero_point_shift_meV": -96, "shift_at_300_K_meV": -138}, "by_thermal_expansion": {"slope_at_300_K_meV_per_K": -0.16, "zero_point_shift_meV": -32, "shift_at_300_K_meV": -62}, "valence_edge_at_a_fixed_lattice": {"at": "the zone-boundary point k = (0, 0.5, 0)", "slope_at_300_K_meV_per_K": -0.02, "zero_point_shift_meV": 19, "shift_at_300_K_meV": 10}, "conduction_edge_at_a_fixed_lattice": {"at": "Γ", "slope_at_300_K_meV_per_K": -0.3, "zero_point_shift_meV": -77, "shift_at_300_K_meV": -128}, "frohlich_coupling": {"hole": 0.45, "electron": 0.26}, "frohlich_binding_meV": {"hole": 15, "electron": 9}, "frohlich_mass_m_e": {"hole": 0.8, "electron": 0.26}, "mean_electronic_permittivity": 7.8, "mean_static_permittivity": 9.6, "mean_polar_phonon_meV": 33, "mean_phonon_meV": 27, "rms_displacement_along_one_axis_pm": {"P": {"0 K": 4.6, "300 K": 8.3}, "S": {"0 K": 5.1, "300 K": 9.9}, "Cu": {"0 K": 5.4, "300 K": 12.7}, "Ag": {"0 K": 5.3, "300 K": 15.5}}, "volume_change_in_a_learned_potential_percent": {"0 K": 0.75, "300 K": 1.49}, "axes_change_at_300_K_in_a_learned_potential_percent": {"a": 0.81, "b": 0.54, "c": 0.13}}, "ground_state": {"method": "r²SCAN", "program": "our DFT code", "energy_above_hull_meV_per_atom": 0, "band_gap_eV": 1.52, "magnetic_order": "none"}, "notes_on_the_results": {"notes": ["A second learned potential, PET-MAD, gives its own expansion, likewise of a structure that it relaxed, which moves the gap by −27 meV at 0 K and −55 meV at 300 K, with a slope of −0.144 meV/K.", "Halving that mesh moves the shifts at 0 and 300 K by 7 and 1 meV, and the slope by 0.03 meV/K.", "In VASP's runs for the vibrations, the gap between the wave vectors of the ground state's edges is 1.56 eV before any shift.", "The real gap of some compounds of Cu or Ag widens with warming. If this is such a crystal, even the slope's sign may be wrong. After our tests, and with our DFT code, this method gave PbTe +0.03 meV/K in all and −0.08 at a fixed lattice, against a measured +0.3 to +0.5 (quoted in arXiv:1809.02643)."]}, "run_times": {"this_property": ["Our DFT code, r²SCAN single point, 8 runs (16 atoms): from 26 s (54 k-points) to 66 s (150 k-points) on 4 vCPUs (Intel Xeon), summing to 7.2 min.", "Our DFT code, r²SCAN DFPT permittivity and Born charges with their ground state (16 atoms, 54 k-points, 360-point k-mesh for the field's response in a reduced basis): 8.9 min on 16 vCPUs (Intel Xeon).", "The learned potential PET-OMAD, relaxation, and quasi-harmonic phonons in supercells (16-atom unit cell): 2.5 min on 4 vCPUs (Intel Xeon).", "Our DFT code, r²SCAN single point with band energies, 7 runs (16 atoms, 36 k-points, bands at 48 k-points): 20 to 36 s each on 16 vCPUs, summing to 3.1 min.", "Our DFT code, r²SCAN single point with band energies, 2 runs (16 atoms, 36 k-points): 38 s (bands at 17 k-points) and 38 s (bands at 10 k-points) on 4 vCPUs.", "The learned potential PET-MAD, relaxation, and quasi-harmonic phonons in supercells (16-atom unit cell): 3.1 min on 4 vCPUs (Intel Xeon)."]}}